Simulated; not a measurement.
{"formula": "Sr3LaMg4", "space_group": "P4/mmm", "property": "orbital make-up of the electronic states", "method": {"name": "r²SCAN, with Löwdin's projections of the states", "program": "our DFT code", "known_error": "In our tests on 61 crystals, our DFT code and VASP agreed within 0.05 eV on a centre and 1 point on a share nine times in ten, but another choice of orbitals often changes a share by 10 to 60% of itself, and typically moves a centre by 0.1 eV, or by 0.3 for an early metal's d and 0.7 for a metal's p."}, "notes": ["Our DFT code projects the states on free atoms' orbitals, made orthogonal by Löwdin's method, and our own script averages over energy, so counts and shares are approximate.", "A shell's centre is the mean energy of the middle 80% of its filled states, over all its element's atoms, and its marks are the means around their 10% and 90% points. Its count includes its share of the bonds, so a formally empty shell has one too.", "Energies are from the Fermi level, and states are counted down to −12 eV, or −17 for La 5d. A shell may have gaps between its marks, so its centre is a mean and needn't be a level. Weight in a distant band can pull a mark far out, and the centre too.", "Densities of states are of both spins, and are converged to about 5%, except beside narrow peaks and in dips. Those at the Fermi level are averaged over about 0.1 eV, so beside a steep edge they take in its tail.", "The rest of the states lies in shells that aren't named, such as most elements' outer s, or in no orbital, as between the atoms. Most metals' empty p shells aren't projected on, so their neighbours' counts and shares take in part of that weight.", "The empty d shell of Sr is projected on for the shares, and not for the counts.", "The d shells of Sr and La are wide enough to take in part of the neighbours' states, so their weight in the filled states and at the Fermi level can be too high.", "The f shell of La is empty in the free atom, so its count is mixed in from other states, and its weight in the filled states and at the Fermi level depends much on the projection."], "caution": "The crystal's structure or ground state is in some doubt; see the notes after the results.", "values": {"filled_shells": {"La 5d": {"electrons_per_atom": 2.9, "centre_eV": -1.1, "lower_mark_eV": -2.7, "upper_mark_eV": -0.3}, "La 4f": {"electrons_per_atom": 0.1, "centre_eV": -0.53, "lower_mark_eV": -1.5, "upper_mark_eV": -0.1}}, "states_at_the_fermi_level_per_eV_per_atom": 0.85, "mean_states_per_eV_per_atom_in_ranges_from_the_fermi_level": {"−1.5 to 0 eV": 0.7, "−0.3 to 0 eV": 0.72, "0 to 0.3 eV": 0.95, "0 to 1.5 eV": 0.84}, "shares_at_the_fermi_level_percent": {"Sr 4d": 43, "La 5d": 17, "La 4f": 2, "the rest": 38}, "states_at_the_fermi_level_per_eV_per_atom_of_its_element": {"Sr 4d": 0.97, "La 5d": 1.15, "La 4f": 0.15}}, "structure": {"cell": {"a": 4.142, "c": 16.576}, "sites": [["Sr", "1a", 0, 0, 0], ["Sr", "2g", 0, 0, 0.2565], ["La", "1b", 0, 0, 0.5], ["Mg", "2h", 0.5, 0.5, 0.1265], ["Mg", "2h", 0.5, 0.5, 0.3875]], "relaxed_in": "r²SCAN", "starting_structure": "a calculated one from the Alexandria database"}, "ground_state": {"method": "r²SCAN", "program": "our DFT code", "energy_above_hull_meV_per_atom": 39, "magnetic_order": "ferromagnetic", "kind_of_order_is_decided_in_this_method": false}, "notes_on_the_results": {"notes": ["Within 1.5 eV of the Fermi level the density of states, per eV and atom and averaged over about 0.1 eV, is highest (1.42) at the upper end of that range. Within 1.5 eV of the Fermi level it is lowest (0.31) at the lower end of that range.", "The remaining notes are on the crystal's structure and ground state.", "The magnetic order is undecided, since the lowest states are too close to rank with confidence. DFT often gives a metal weak moments that the real one lacks, so this one's may not be real."]}, "run_times": {"this_property": ["Our DFT code, r²SCAN single point with density of states, 4 runs (8 atoms, 243 k-points, 1,024-point k-mesh for the density of states, spin-polarised): 33 to 49 s each on 16 vCPUs (AMD EPYC), summing to 2.7 min.", "Of these, the runs added for the analysis of the shells (methods run: r²SCAN) used 22 vCPU-minutes.", "Of these, the runs added for the analysis of the Fermi level (methods run: r²SCAN) used 21 vCPU-minutes.", "A calculation may also rest on runs that weren't added for it."]}}